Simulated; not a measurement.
{"formula": "NaCl", "space_group": "Fm-3m", "property": "the elastic constants, and the bulk, shear and Young's moduli", "method": {"name": "small strains, starting from the crystal as relaxed in rVV10", "program": "VASP 6.6.1", "run_in": "rVV10", "as_run": ["VASP strained the relaxed crystal, in rVV10."], "in_general": "The cell is strained slightly along each independent direction, its atoms are relaxed, and the elastic constants are read from the stresses, in the ground state's own method and magnetic order. The moduli are Hill's means for a dense polycrystal at 0 K. They say how a perfect crystal gives at first, and nothing of when it yields or breaks. Our DFT code, VASP or ABINIT gives the forces and stresses, and our own scripts fit the constants to them. Outside our DFT code they also relax the atoms, and they correct VASP's stress for its cutoff."}, "notes": ["VASP strained the relaxed crystal, in rVV10."], "structure": {"cell": {"a": 5.6}, "sites": [["Na", "4a", 0, 0, 0], ["Cl", "4b", 0.5, 0.5, 0.5]], "relaxed_in": "rVV10", "starting_structure": "a measured one from the Crystallography Open Database"}, "values": {"bulk_modulus_in_GPa": 29, "shear_modulus_in_GPa": 17, "Young's_modulus_in_GPa": 42}, "notes_on_the_results": {"notes": ["Elastic constants in GPa (atoms relaxed under strains of about 1%): C₁₁ = 62.1, C₁₂ = 12.4, C₄₄ = 12.6.", "A polycrystal, by Hill's mean: bulk modulus 29.0 GPa, shear modulus 16.6 GPa, Young's modulus 41.7 GPa, Poisson's ratio 0.26."]}, "run_times": {"this_calculation": ["The learned potential PET-OMat, finite-difference Hessian to precondition DFT's relaxation, 2 runs (2 atoms): 1 s each on 4 vCPUs (AMD EPYC).", "VASP, rVV10 relaxation in a fixed cell for the elastic constants, 2 runs (2 atoms, 432 k-points, 1 step): 15 to 16 s each on 16 vCPUs (AMD EPYC).", "Together these used 8.4 vCPU-minutes."]}}